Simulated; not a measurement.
{"material": "amorphous SiO₂/largely crystalline HfO₂ with an oxide layer of 50% Sn and 50% Sr", "family": "dipole layers between amorphous silica and largely crystalline hafnia", "design": {"dopant": "Sr", "codopant": "Sn", "share": 50}, "added_cations_1e14_per_cm2": {"Sn": 3.63, "Sr": 3.63}, "method": "Learned potentials made this structure. NEP89 quenched the two films, and PET-MAD relaxed them, and then, with every mass set to 25 u, melted the middle of the stack at 5000 K, held it at 3200 K for 4.5 ps, cooled it to 1400 K in 9 ps and then to 100 K, and relaxed it. r²SCAN in our DFT code at 500 eV (PAW, Γ point, dipole correction) then relaxed it for up to 12 steps, towards 0.12 eV/Å. Atoms tagged 0 stayed where the potentials put them, and those tagged 2 moved as one body. The undoped stacks' and crystalline oxides' values were calculated beforehand in our DFT code, with the same PAW files. A threshold shift is the vacuum step of a blank, which is the same stack with a layer of HfO₂, less this stack's.", "check_against_measurements": {"summary": "This method missed its check against measured shifts twice. At first, against the stack with no layer, only three of La, Al, Y, Mg and Sc had the right sign, where four were asked. The blank was brought in after that, and Ti, Ta, Sr and three lanthanides were tried, the last with Y standing in for them in the melt. Differences between layers were then 0.32 V off (root mean square), where 0.25 was allowed and predicting no change gives 0.44. Against the blank, ten of the 11 shifts were too negative, and two of the three measured as positive weren't reproduced. The most negative shift was about twice the largest reported for it, and for the four new elements with negative measured shifts, differences were no better than predicting none. So the check supports a large change's direction, and not its size. Most measured doses are unknown, and two values are inferred from abstracts. The other elements, and the gap, thickness and energy, are unchecked.", "properties": {"threshold shift": {"bar": "missed, with differences between layers 0.32 V off, where 0.25 was allowed and predicting no change gives 0.44, and two of three measured positive shifts not reproduced", "least_change_taken_as_resolved": "0.75 V"}}}, "limits": "There is no silicon channel, gate metal or fixed charge, and the layer was put at the interface by hand. The potentials have no explicit long-range electrostatics. PET-MAD's energies favour large dipoles more than r²SCAN's do, so it probably exaggerates differences between layers. The slab's free faces can set its gap. The melt's height is fixed by an assumed volume for each oxide, which the added thickness mostly repeats.", "zero_of_the_shifts": "The blank only adds HfO₂ to HfO₂, which should shift nothing, yet its vacuum step lies 0.26 ± 0.05 V from that of the stack with no layer, for an unknown cause. So the zero of these shifts is unsure by about that much, and those from the blank were mostly more negative than the measured ones.", "cells": 123, "threshold_shift_V": {"mean": -0.624, "standard_error": 0.077}, "added_thickness_angstrom": {"mean": 2.588, "standard_error": 0.025}, "slab_gap_r2SCAN_plus_HSE06_opening_eV": {"mean": 3.865, "standard_error": 0.064}, "energy_per_cation_from_crystalline_oxide_eV": {"mean": -0.274, "standard_error": 0.033}, "single_cells_shifts_V": [-0.89, -1.3, -0.01, -1.62, 0.81, 0.64, -1.08, 0.03, -0.79, -1.21, -1.22, 1.32, -0.93, -0.44, -0.05, -2.18, -0.77, 0.36, -0.6, -0.16, -0.74, -0.37, -0.62, -0.7, 0.41, -0.97, -0.56, -1.55, -0.63, 0.02, -2.38, -1.39, 0.54, 0.0, -0.53, -1.52, -1.16, -1.69, 0.02, -0.7, 0.67, -1.36, -1.38, -0.86, -0.45, -1.58, -0.25, -0.34, -0.44, -0.19, -1.45, -0.62, 0.01, 1.66, 0.78, -1.92, -0.33, -1.27, -1.18, 0.54, -0.57, -1.69, -1.35, -1.11, -0.51, -0.65, -1.91, 0.4, 0.24, -0.03, -1.01, 0.75, -1.79, -0.3, -2.23, -2.86, -1.31, -1.84, -0.17, -0.71, -0.72, -0.74, -1.27, -1.67, -0.01, -0.84, -0.53, -0.32, -0.18, 0.32, -0.93, -1.06, -1.56, -2.39, -1.18, -0.65, -1.66, 0.96, -0.14, 0.12, -0.13, -1.02, -0.56, -0.44, -0.47, -0.49, 0.77, -2.21, 0.08, 0.74, -0.65, -1.67, 0.26, -0.34, -0.26, -1.0, -0.39, 1.22, -1.38, -0.67, 0.53, -0.95, -0.03], "report": "Means over 123 cells, each ± its standard error. Learned potentials melted, quenched and relaxed them, and r²SCAN relaxed their middles further.\nLeft out: 4 because the gap was under 0.2 eV; 1 because an atom of the melt reached an outer face.\nThreshold shift from the blank: −0.62 ± 0.08 V. Single cells scatter by 0.85 V, with quartiles of −1.21, −0.62 and −0.04 V.\nThat is a dipole of −0.23 ± 0.03 D for each added cation, counted positive where the hafnia's side is positive.\nFrom the stack with no layer, the shift would be −0.38 ± 0.07 V. The check against measurements didn't settle which zero is better.\nFormal ionic charges on the same atoms, with no electronic screening, would give −1.30 ± 0.28 V from the blank.\nIn 3 of the cells, HSE06 at fixed atoms moves the shift by −0.05 ± 0.02 V. That isn't included.\nNo measured shift was compared for Sn.\nMeasured with Sr alone, in other stacks: the most negative of five caps of unknown dose (Kirsch et al., Applied Physics Letters, 2008), whose shifts were 0.25 to 0.6 V in size (Sivasubramani et al., VLSI Symposium 2007).\nSn: effective coordination number 4.9, with Sn–O bonds of 2.02 Å. Of its oxygens, 37% also bind Si and 55% Hf. Its depths have a standard deviation of 1.7 Å.\nSr: effective coordination number 5.3, with Sr–O bonds of 2.54 Å. Of its oxygens, 48% also bind Si and 52% Hf. Its depths have a standard deviation of 2.1 Å.\nAgainst the stack with no layer, Si–O–Si bridges change by −1.6 ± 0.2 a cell, and oxygens on just one Si by +3.3 ± 0.4. Against the blank, whose HfO₂ itself opens about two bridges, they change by +0.5 ± 0.2 and −0.7 ± 0.4.\nCells with an O–O bond: 1.\nThickness added to the stack with no layer: +2.59 ± 0.02 Å. The melt was held 2.67 Å taller, by an assumed 36.8 Å³ for each added cation with its oxygen, so this thickness mostly repeats an input.\nGap of the whole slab: 3.87 ± 0.06 eV, against 5.09 in the blank. It is r²SCAN's mean of 2.81 eV, plus the 1.06 eV that HSE06 adds in 3 of the cells.\nIn r²SCAN the highest filled state lies 94% on O, with 25% in the two unmelted outer layers. In r²SCAN the lowest empty state lies 59% on O, 30% on Sn, 5% on Hf, with 2% in the two unmelted outer layers. A state's shares are as our DFT code divides it among the atoms, and another division would give other shares.\nEnergy to take in a cation from SnO₂ (space group 136, relaxed in r²SCAN in VASP) and SrO (space group 225, relaxed in r²SCAN in VASP): −0.27 ± 0.03 eV. It includes what the fast quench leaves in the glass.\nr²SCAN's root mean square force on the melted atoms was 0.23 eV/Å before it relaxed them. The largest force left in a cell has a median of 0.10 eV/Å, and is at most 4.06.", "run_times": ["melt and quench of 2 cells with the learned potential PET-MAD, 64 runs (164 atoms): 2,154 to 6,388 s each on 4 vCPUs (AMD EPYC, Intel Xeon).", "r²SCAN relaxation in our DFT code, 127 runs (164 atoms): 113 to 1,072 s each on 16 vCPUs (AMD EPYC, Intel Xeon).", "HSE06 single point in our DFT code, 3 runs (164 atoms): 432 to 1,224 s each on 16 vCPUs (AMD EPYC, Intel Xeon)."]}